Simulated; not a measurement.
{"material": "amorphous Ni₅₀B₄₀Mo₁₀", "nominal_atomic_percent": {"B": 40.0, "Mo": 10.0, "Ni": 50.0}, "how_its_cells_were_made": "The learned potential PET-MAD-S 1.6 cooled 6 melts of about 100 atoms (starting temperature 2700 to 3000 K) at 74 to 84 K/ps, with its pressure corrected to DFT's, to 45% of their starting temperature, and then to 300 K in a few ps. VASP, in r²SCAN at one k-point, without spin, then relaxed each glass's atoms and volume at 0 K. So fast a quench leaves more disorder than a real glass has, and the composition may really crystallise or unmix.", "cells": 6, "density": {"method": "The volume that VASP's r²SCAN gave after the learned potential's quench.", "known_error": "Against 31 measured amorphous metals it was 3% high on average, and its root-mean-square error in a change was 9%.", "g_per_cm3": 7.85}, "resistivity": {"method": "Calculated by the Kubo–Greenwood formula, in r²SCAN without spin, by our plane-wave PAW DFT code, at 500 eV on a shifted 3×3×3 mesh. The formula's delta function is broadened to a half-width of 0.1 eV at 1/e of its height. The cells' conductivities are averaged over the axes and then over the cells. The structure is VASP's relaxed one, with no thermal motion, so the temperature enters only by the Fermi function. Spin–orbit coupling, localisation beyond the cell, and a real sample's impurities, voids and surfaces are left out.", "known_error": "It narrowly missed our bar on 93 measured amorphous metals with under 40% of Mn, Fe and Co. It was about 10% low on average, and the root-mean-square error of the logarithm was 26% (32% among films), against 53% for one constant. By a split made afterwards, the 71 that are based on transition metals give 21% against 28%, with 83% of clearly different pairs in the right order, where our bar is 85%. All ten that measure over 300 µΩ cm came out at 0.4 to 0.7 of that. Only one of the 93 held nitrogen, and none was a boride or phosphide of an early transition metal.", "numerical_tests": "In tests on other cells, a 4×4×4 mesh moved seven resistivities by −2 to +7%. In PBEsol, 200 atoms moved three glasses' by about 1%, and raised a better conductor's by 19%. Our own sum on VASP's matrix elements agreed within 3% in three cells, in r²SCAN and PBEsol.", "at_300_k_microohm_cm": 176.0, "its_standard_error_over_the_cells": 2.0, "by_cell_microohm_cm": {"1": 171.0, "2": 168.0, "3": 178.0, "4": 179.0, "5": 183.0, "6": 179.0}, "at_other_broadenings_microohm_cm": {"0.05 eV": 182.0, "0.2 eV": 172.0, "0.4 eV": 169.0}, "notes_on_the_results": {"cautions": ["Among the checked alloys that were calculated at 100 to 200 µΩ cm, one constant did as well as this method (22%), so a small difference from another such alloy may not be real."]}}, "thermal_conductivity": {"method": "The electrons' part is from the same Kubo–Greenwood sums, in r²SCAN without spin, by our plane-wave PAW DFT code. The vibrations' part is by the harmonic theory of Allen and Feldman, in r²SCAN without spin, by our plane-wave PAW DFT code. That relaxed the atoms of cells 1 and 2 again, and found the force constants by perturbation theory, at 500 eV and Γ with the levels smeared by 0.2 eV. They were interpolated to 4×4×4 wavevectors, and the theory's delta function was given a standard deviation of 0.89 to 0.9 meV. The structure is frozen at every temperature. Anharmonicity and the long free paths of sound waves are left out.", "known_error": "It failed our check on 17 totals from laboratories, with a root-mean-square error of the logarithm of 44%, against 42% for a guess from one resistivity for all. Without one paper's three Fe–Sn films, whose values are indirect, those are 27 and 39%. By a split made afterwards, the seven non-magnetic ones, all bulk glasses of Zr or Pd, give 9 and 15%, but are too few to judge by. The electrons' part has the resistivity's error. In five non-magnetic glasses the vibrations' part was 0.4 to 0.8 of what the measured total leaves after the Wiedemann–Franz law. Only room temperature was compared.", "cautions": ["Some of these results are doubtful; see the notes after them."], "total_at_300_k_w_per_m_k": 4.93, "electrons_part_at_300_k_w_per_m_k": 4.13, "their_lorenz_number_v2_per_k2": 2.42e-08, "vibrations_part_at_300_k_w_per_m_k": 0.8, "total_by_temperature_w_per_m_k": {"100 K": 1.93, "150 K": 2.76, "200 K": 3.51, "250 K": 4.23, "300 K": 4.93, "400 K": 6.34, "500 K": 7.74, "600 K": 9.16}, "notes_on_the_results": {"cautions": ["In cell 1, some interpolated modes away from Γ are imaginary, and are left out."]}}, "thermopower": {"method": "The same Kubo–Greenwood sums, in r²SCAN without spin, by our plane-wave PAW DFT code.", "known_error": "It isn't converged in the mesh or the broadening, and halving or doubling that flipped its sign in about a third of 270 alloys. In three papers' nine glasses, eight of them based on Ca or Ga, its sign was right, and its root-mean-square error was 4 µV/K, against 6 for guessing zero. It didn't follow their changes with composition.", "at_300_k_microvolt_per_k": -1.9, "its_standard_error_over_the_cells": 2.0, "at_other_broadenings_microvolt_per_k": {"0.05 eV": -3.3, "0.2 eV": 1.4}}, "density_of_states": {"method": "Our sums over the same levels, in r²SCAN without spin, by our plane-wave PAW DFT code, each broadened by exp(−x²/s²) with s = 0.15 eV, and counting both spins.", "known_error": "It wasn't checked against measurements. A measured Sommerfeld coefficient is larger than the bare one, by the electrons' coupling to vibrations and spins.", "at_the_fermi_level_per_ev_and_atom": 0.47, "bare_sommerfeld_coefficient_mj_per_k2_and_mole_of_atoms": 1.1, "by_depth_below_the_fermi_level_per_ev_and_atom": {"0.5 eV": 0.71, "1 eV": 1.16, "1.5 eV": 1.4, "2 eV": 1.27, "2.5 eV": 1.16, "3 eV": 1.22, "3.5 eV": 1.17, "4 eV": 0.89, "4.5 eV": 0.84, "5 eV": 0.62, "5.5 eV": 0.44, "6 eV": 0.35, "6.5 eV": 0.29, "7 eV": 0.25, "7.5 eV": 0.18, "8 eV": 0.18}}, "thermodynamics": {"method": "Our harmonic sums over the modes of cells 1 and 2, in r²SCAN without spin, by our plane-wave PAW DFT code, at constant volume and with no part for electrons or spins.", "known_error": "They weren't checked against measurements. They leave out anharmonicity, expansion, the glass transition and the configurational entropy.", "heat_capacity_j_per_g_k": {"100 K": 0.205, "150 K": 0.304, "200 K": 0.375, "250 K": 0.424, "300 K": 0.459, "400 K": 0.502, "500 K": 0.526, "600 K": 0.54}, "vibrational_entropy_at_300_k_j_per_k_and_mole_of_atoms": 21.4, "zero_point_energy_mev_per_atom": 60.6}, "run_times": ["r²SCAN ground state and Kubo–Greenwood sums in our DFT code, 6 runs (100 atoms): 100 to 116 s each on 16 vCPUs (AMD EPYC).", "r²SCAN relaxation, perturbation theory and Allen–Feldman sums in our DFT code, 2 runs (100 atoms): 412 to 458 s each on 16 vCPUs (AMD EPYC)."]}